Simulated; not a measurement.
{"formula": "Mg2Sb", "space_group": "P4/nmm", "property": "optical response and colour of a metal", "method": {"name": "r²SCAN", "program": "dft", "known_error": "In our tests on 21 metals, its reflectance near 633 nm missed the measured one by 4 percentage points in the median, but by 19 to 28 in copper, TiN and AuAl₂, and in an earlier test by 38 in VN."}, "notes": ["The spectrum is that of independent particles, without local fields or spin–orbit coupling. The free electrons' damping isn't calculated, but taken as 0.1 eV. The transitions between bands are smeared by 0.1 eV, and their lifetimes, which would smooth peaks and dips, are left out.", "A reflectance is a flat surface's at normal incidence, and the colour is that of its mirror reflection in daylight. They and ε are means over polarisations. The film is free-standing and has that mean ε, and the sunlight is AM1.5G. The sphere is far smaller than the wavelength, and a value for a range is a mean over photon energy. The dip is the lowest clear local minimum from 390 to 750 nm, and its place is only rough.", "The lowest plasmon is taken as the first energy at which ε₁ rises through zero with an ε₂ under 2, or under 5 if that zero is sharp. The strongest peak of energy loss can lie far higher. Over 8 eV ε₁ often grazes zero, so the plasmon can be many eV wide, and another zero could have counted. Its energy hasn't been tested against measurement."], "caution": "The crystal's structure or ground state is in some doubt; see the notes after the results.", "values": {"unscreened_plasma_energy_of_free_electrons_eV": 5.34, "least_unscreened_plasma_energy_over_polarisations_eV": 3.85, "polarisation_of_plasmon_and_onset": "across c", "lowest_plasmon_eV": 13.26, "interband_onset_eV": null, "reflectance_percent": {"450 nm": 49, "550 nm": 44, "633 nm": 44, "650 nm": 42}, "permittivity_at_633_nm": {"ε1": 5.0, "ε2": 14}, "dip_in_reflectance": {"wavelength_nm": 720, "reflectance_percent": 36}, "interband_ε2": {"0.5 eV": 12, "0.75 eV": 12, "1 eV": 16, "1.25 eV": 15, "1.5 eV": 10, "2 eV": 14, "3 eV": 17, "5 eV": 6.1}, "colour_CIELAB": {"L*": 72, "a*": 6, "b*": -4, "C*": 8}, "sunlight_absorbed_by_an_opaque_piece_percent": 46, "daylight_through_a_10_nm_film_percent": 33, "width_of_hyperbolic_range_eV": 0.0, "absorption_of_a_small_sphere_in_water_um2_per_um3": {"400 to 700 nm": 13, "700 to 1350 nm": 10}, "mean_interband_ε2_from_800_to_2500_nm": 14}, "structure": {"origin_choice": 2, "cell": {"a": 4.451, "c": 7.244}, "sites": [["Mg", "2a", 0.75, 0.25, 0], ["Mg", "2c", 0.25, 0.25, 0.3308], ["Sb", "2c", 0.25, 0.25, 0.7319]], "relaxed_in": "r²SCAN", "starting_structure": "a calculated one from the Alexandria database"}, "ground_state": {"method": "r²SCAN", "program": "dft", "energy_above_hull_meV_per_atom": 143, "magnetic_order": "none"}, "notes_on_the_results": {"notes": ["The free electrons' plasma energy is 5.34 eV (5.9 across c and 3.8 along c). The plasmon is given for light polarised across c, where the crystal conducts best. That polarisation's ε₁ first rises through zero at 1.66 eV, but with an ε₂ of 6.1 that is too damped to count as a plasmon. The lowest zero that is sharp, or has little loss, is the plasmon at 13.26 eV.", "Up to 8 eV, the mean ε₂ of the transitions between bands has local peaks of 17 at 1.1 eV, 15 at 2.1 eV and 19 at 2.8 eV. For light polarised across c, the ε₂ of the transitions between bands is already over 1 at 0.3 eV, the lowest energy that is looked at, so no onset is given. A clear window, in which it stays under 1 just above the plasmon, is looked for only where the plasmon lies under 5 eV.", "At 633 nm, by axis, ε is 8.2 + 11i across c and −1.5 + 19i along c. Depending on the polarisation, it reflects 38% across c and 55% along c, a contrast of 16 points by the unrounded values.", "Between 0.5 and 5 eV, a small sphere of it in water absorbs with its most prominent peak at 1.58 eV, where its cross-section for each volume is 20 μm² per μm³ and ε is −2.6 + 6.3i for the polarisation that absorbs most. By 5 eV that cross-section has risen further, to 58. The sphere's plasmon needs ε₁ near −3.5 and a small ε₂.", "From 0.71 eV to 1.20 eV, ε₁ is negative for one polarisation and positive for another, and that is the widest of several such stretches. But to count as hyperbolic it has to be larger in size than ε₂ in both, and no such range is 0.05 eV wide. Within that stretch it comes nearest at 0.88 eV, where ε is −32 + 14i across c and 9.0 + 27i along c.", "The remaining notes are on the crystal's structure and ground state.", "Another structure of this formula, one built by analogy in space group I4/mmm, lies 67 meV per atom below the crystal."]}, "run_times": {"this_property": ["r²SCAN single point with independent-particle optics (6 atoms, 392 k-points, 196-point k-mesh for the optics, 79 bands, k·p interpolation between the k-points): 57 s on 4 vCPUs (Intel Xeon)."]}}